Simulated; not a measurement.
{"formula": "Sr2Ir3InGa4", "space_group": "P-4m2", "property": "Bader charges", "method": {"name": "r²SCAN, with Bader's analysis of the density", "program": "our DFT code", "known_error": "In our tests on over 100 crystals, our DFT code's and VASP's mean charges of an element differed by 0.01 e in the median, and by about 0.3 e at most, in perchlorates, where our DFT code's match a calculation with all the electrons."}, "notes": ["Sites are numbered by element in the order of the structure's list, and are given only where an element's atoms differ by 0.05 e or more.", "A Bader charge is not an oxidation state: in a salt it's usually smaller, and in an alloy it also counts how the atoms share the space.", "Our own script averages the atoms' charges, and gives any maximum of the density on a bond between two like atoms of a non-metal or metalloid to those atoms.", "Electrons between the atoms, as in an electride, count as an atom's unless the density has a maximum there.", "The values leave out spin–orbit coupling."], "structure": {"cell": {"a": 4.273, "c": 10.942}, "sites": [["Sr", "2g", 0, 0.5, 0.2612], ["Ir", "1a", 0, 0, 0], ["Ir", "2g", 0, 0.5, 0.6232], ["In", "1b", 0.5, 0.5, 0], ["Ga", "1c", 0.5, 0.5, 0.5], ["Ga", "1d", 0, 0, 0.5], ["Ga", "2g", 0, 0.5, 0.8534]], "relaxed_in": "r²SCAN", "starting_structure": "a calculated one from the Alexandria database"}, "values": {"mean_charges_e": {"Sr": 1.4, "Ir": -1.37, "In": 0.19, "Ga": 0.28}, "charges_of_unlike_sites_e": {"Ir1": -1.21, "Ir2": -1.44, "Ga1": 0.5, "Ga2": 0.49, "Ga3": 0.06}, "mean_basin_volumes_Å3": {"Sr": 17.7, "Ir": 26.7, "In": 20.7, "Ga": 15.9}}, "ground_state": {"method": "r²SCAN", "program": "our DFT code", "energy_above_hull_meV_per_atom": 114, "magnetic_order": "none"}, "run_times": {"this_property": ["Our DFT code, r²SCAN single point with Bader charges (10 atoms, 432 k-points): 50 s on 4 vCPUs (Intel Xeon)."]}}